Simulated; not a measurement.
{"formula": "La2PtSi2", "space_group": "C2/m", "property": "optical response and colour of a metal", "method": {"name": "r²SCAN", "program": "dft", "known_error": "In our tests on 21 metals, its reflectance near 633 nm missed the measured one by 4 percentage points in the median, but by 19 to 28 in copper, TiN and AuAl₂, and in an earlier test by 38 in VN."}, "notes": ["The spectrum is that of independent particles, without local fields or spin–orbit coupling. The free electrons' damping isn't calculated, but taken as 0.1 eV. The transitions between bands are smeared by 0.1 eV, and their lifetimes, which would smooth peaks and dips, are left out.", "A reflectance is a flat surface's at normal incidence, and the colour is that of its mirror reflection in daylight. They and ε are means over polarisations. The film is free-standing and has that mean ε, and the sunlight is AM1.5G. The sphere is far smaller than the wavelength, and a value for a range is a mean over photon energy.", "r²SCAN misplaces the f levels of La, so the transitions from or to them are unreliable.", "The lowest plasmon is taken as the first energy at which ε₁ rises through zero with an ε₂ under 2, or under 5 if that zero is sharp. The strongest peak of energy loss can lie far higher. Over 8 eV ε₁ often grazes zero, so the plasmon can be many eV wide, and another zero could have counted. Its energy hasn't been tested against measurement."], "values": {"unscreened_plasma_energy_of_free_electrons_eV": 2.01, "least_unscreened_plasma_energy_over_polarisations_eV": 1.58, "polarisation_of_plasmon_and_onset": "in the direction in which the crystal conducts best", "lowest_plasmon_eV": 13.71, "interband_onset_eV": null, "reflectance_percent": {"450 nm": 43, "550 nm": 45, "633 nm": 48, "650 nm": 48}, "permittivity_at_633_nm": {"ε1": 4.3, "ε2": 18}, "interband_ε2": {"0.5 eV": 47, "0.75 eV": 32, "1 eV": 21, "1.25 eV": 17, "1.5 eV": 18, "2 eV": 17, "3 eV": 11, "5 eV": 9.2}, "colour_CIELAB": {"L*": 73, "a*": 2, "b*": 4, "C*": 4}, "sunlight_absorbed_by_an_opaque_piece_percent": 52, "daylight_through_a_10_nm_film_percent": 30, "width_of_hyperbolic_range_eV": 0.0, "absorption_of_a_small_sphere_in_water_um2_per_um3": {"400 to 700 nm": 16, "700 to 1350 nm": 6.1}, "mean_interband_ε2_from_800_to_2500_nm": 25}, "structure": {"cell": {"a": 11.228, "b": 4.33, "c": 11.03, "beta": 117.74}, "sites": [["La", "4i", 0.108, 0, 0.4028], ["La", "4i", 0.287, 0, 0.8567], ["Pt", "4i", 0.4523, 0, 0.1898], ["Si", "4i", 0.0365, 0, 0.9138], ["Si", "4i", 0.3984, 0, 0.3881]], "relaxed_in": "r²SCAN", "starting_structure": "a calculated one from the Alexandria database"}, "ground_state": {"method": "r²SCAN", "program": "dft", "energy_above_hull_meV_per_atom": 16, "magnetic_order": "none"}, "notes_on_the_results": {"notes": ["The free electrons' plasma energy is 2.01 eV (2.2 along b, 2.2 along c and 1.6 perpendicular to the bc plane). The plasmon is given for light polarised in the direction in which the crystal conducts best. That polarisation's ε₁ first rises through zero at 0.57 eV, but with an ε₂ of 36 that is too damped to count as a plasmon. The lowest zero that is sharp, or has little loss, is the plasmon at 13.71 eV.", "For light polarised in the direction in which the crystal conducts best, the ε₂ of the transitions between bands is already over 1 at 0.3 eV, the lowest energy that is looked at, so no onset is given. A clear window, in which it stays under 1 just above the plasmon, is looked for only where the plasmon lies under 5 eV.", "At 633 nm, depending on the polarisation, the reflectance runs from 46 to 50%, a contrast of 4 points.", "The absorption of a small sphere of it in water has no strong, clear peak between 0.5 and 5 eV, but rises to 52 μm² per μm³ by 5 eV. The sphere's plasmon needs ε₁ near −3.5 and a small ε₂.", "From 0.3 eV, the lowest energy that is looked at, to 0.97 eV, ε₁ is negative for one polarisation and positive for another, and that is the widest of several such stretches. But to count as hyperbolic it has to be larger in size than ε₂ in both, and no such range is 0.05 eV wide. Within that stretch it comes nearest at 0.37 eV, where ε is −36 + 61i along b and 16 + 67i nearly perpendicular to the ab plane."]}, "run_times": {"this_property": ["r²SCAN single point with independent-particle optics (10 atoms, 288 k-points, 144-point k-mesh for the optics, 174 bands, k·p interpolation between the k-points): 51 s on 16 vCPUs (AMD EPYC)."]}}